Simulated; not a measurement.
{"step": "CHCC* → CH* + C2*", "face": "Mo(110)", "about": "Part of a network of reactions for the thermal atomic layer deposition of Mo on itself. The slab was cut from the crystal at rev-vdW-DF2's lattice (a = 3.149 Å), and is 6.7 Å thick, with its lowest 50% of atoms held. In rev-vdW-DF2's tests of this slab with Cl, CO and an adatom, a finer k-mesh than the energies' moved an energy of adsorption by up to 0.03 eV (1.5%), a wider cell (where the site was the same) by 0.02 eV (0.8%), and more held layers by 0.02 eV (0.9%), where the percentages are of those energies' mean size. ", "method": "Plane-wave PAW DFT in our DFT code. rev-vdW-DF2 made the structures and vibrations, from starts that learned potentials proposed, and r²SCAN+rVV10, optB88-vdW and RPBE are single points on those structures. optB88-vdW is close kin to rev-vdW-DF2, so their agreement shows little, and RPBE has no dispersion, so it binds large fragments too weakly. A star marks what is adsorbed. Each fragment is alone in its cell on a clean face, where a film that grows is crowded and rough. Energies are electronic, with no zero-point energy unless they say so. The slab is Mo64, with its lowest 32 atoms held, in a cell of 1.12 nm² by 22.5 Å, with a dipole correction. Its k-mesh is 2×2 shifted for structures and 3×3 for energies, which are extrapolated from a Gaussian smearing of 0.2 eV. Each energy had a search for lower electronic states. rev-vdW-DF2's also tested for a magnet, and the other methods have spin only where it found one. Wavenumbers are with the slab held still, so by the reduced mass the stretch of a bond to one of its atoms is too low, by up to about half where that atom is much the lighter. Reactants and products are each at their lowest found, and apart, from runs that aren't among those timed here. Atoms count as bonded within 1.22 times the sum of their covalent radii plus 0.1 Å, and hollows of different stacking aren't told apart.", "search": "The learned potential PET-MAD began 18 scans and 40 guesses with the bonds half made, and refined the lowest, which it also tried at 24 other places. Another learned potential climbed from 32 copies of the lowest tops. DFT tried 1 of the lowest paths, and a lower one may exist. Moves between sites and conformers are taken to be faster than the step. One calculator jumped between all these structures, which is the likely cause of any warning on its trajectory's energy.", "known_errors": ["Against 15 barriers of small molecules on Ru, Rh, Ir and NiAl, derived from measurements (three are those of functionals that match molecular beams, one of them RPBE), the mean absolute error was 0.41 eV (46% of the mean size) in rev-vdW-DF2, 0.50 (55%) in r²SCAN+rVV10, 0.35 (39%) in optB88-vdW and 0.16 (18%) in RPBE. On average rev-vdW-DF2 put the 7 from the gas 0.56 eV (77%) too low, the 5 splittings on the surface 0.29 eV (31%) too low and the 3 recombinations 0.28 eV (22%) too high. In rev-vdW-DF2, 29 differences between them of over 0.2 eV (0.87 on average) were 58% off, and 86% had the right sign. So rev-vdW-DF2 missed our pass mark (0.2 eV and 25%, with differences under 50% off and 85% right in sign). RPBE met it. Trends between faces are barely tested. No measured case had a halogen, a precursor or a large ligand, or was on Mo or a silicide.", "A random 162 steps were searched again on PET-MAD alone, about three times as hard and from another seed. In rev-vdW-DF2 its top was over 0.1 eV lower (about 14% of a typical barrier) in 24, and that much higher in 11. Only 10 of the lower ones were converged saddles that lead to the products, and those were at most 0.5 eV lower.", "As a test of the program alone, VASP made r²SCAN+rVV10 single points on the same structures for 1099 steps of smaller fragments without spin. Its barriers differed from our DFT code's by a mean 0.004 eV (0.6% of their mean size), and by at most 0.03."], "outcome": "The top is a saddle that was converged on DFT's forces, with a negative curvature along its mode. DFT relaxations from its two sides gave the structures before and after it. Those could stop at 0.05 eV/Å, so either may be a shelf and no true minimum.", "top_above_the_reactants_eV": {"rev-vdW-DF2": 0.48, "r²SCAN+rVV10": 0.49, "optB88-vdW": 0.47, "RPBE": 0.48, "range": "0.02 eV, 4% of their mean size (0.02 eV without RPBE)"}, "reaction_energy_eV": {"rev-vdW-DF2": -0.85, "r²SCAN+rVV10": -0.97, "optB88-vdW": -0.89, "RPBE": -0.89, "range": "0.12 eV, 13% of their mean size (0.12 eV without RPBE)", "signs": "agree"}, "rates": {"about": "By transition-state theory, at kT/h over the highest in free energy of the top and the two sides, with no tunnelling, diffusion or count of equivalent paths. Where two fragments meet, a constant is per site, and is to be multiplied by both coverages. The adsorbate's atoms vibrate harmonically on a rigid slab, with imaginary modes and those under 50 cm⁻¹ raised to that, which understates the entropy of what is loosely bound.", "°C": [200, 300, 400], "forward": {"rev-vdW-DF2_zero_point_change_to_the_top_eV": -0.05, "rev-vdW-DF2_prefactor_over_the_top_at_300_°C_per_s": "9.0e+12", "log10_rate_constant_per_s": {"rev-vdW-DF2": [8.3, 9.1, 9.7], "r²SCAN+rVV10": [8.2, 9.1, 9.7], "optB88-vdW": [8.4, 9.2, 9.8], "RPBE": [8.3, 9.2, 9.8], "range": [0.2, 0.1, 0.1], "range_without_RPBE": [0.2, 0.1, 0.1]}}, "backward": {"rev-vdW-DF2_zero_point_change_to_the_top_eV": -0.02, "rev-vdW-DF2_prefactor_over_the_top_at_300_°C_per_s": "7.4e+12", "log10_rate_constant_per_s": {"rev-vdW-DF2": [-1.2, 1.3, 3.1], "r²SCAN+rVV10": [-2.5, 0.2, 2.1], "optB88-vdW": [-1.5, 1.0, 2.8], "RPBE": [-1.6, 1.0, 2.8], "range": [1.3, 1.1, 1.0], "range_without_RPBE": [1.3, 1.1, 1.0]}}}, "in_rev-vdW-DF2": {"apart": {"CHCC*": "C to 3 Mo (×3)", "CH*": "C to 4 Mo", "C2*": "C to 3 Mo (×2)"}, "along_the_path": {"before": {"eV_against_the_top_on_the_structures_mesh": -0.52, "parting_C2–C3_Å": 1.45, "bonded": "C to 3 Mo (×3)"}, "top": {"eV_against_the_top_on_the_structures_mesh": 0.0, "parting_C2–C3_Å": 1.95, "bonded": "C to 3 Mo (×3)"}, "after": {"eV_against_the_top_on_the_structures_mesh": -0.85, "parting_C2–C3_Å": 2.91, "bonded": "C to 3 Mo (×3)"}}, "at_the_top": {"bonds_to_the_slab_Å": {"C1–Mo(s)": [2.08, 2.19, 2.21], "C2–Mo(s)": [2.09, 2.22, 2.23], "C3–Mo(s)": [2.1, 2.19, 2.3]}, "own_bonds_Å": {"C1–C2": 1.36, "C3–H4": 1.1}, "bader_charge_e": -2.01, "bader_charges_e": {"C1": -0.71, "C2": -0.61, "C3": -0.78, "H4": 0.08}, "work_function_eV": {"clean": 4.84, "with_it": 4.81}, "d_band_centre_of_the_bonded_atoms_when_clean_eV": -0.21, "largest_move_of_a_slab_atom_Å": 0.16, "wavenumbers_cm-1": "398i 276 349 399 435 459 505 531 692 869 1287 3013", "structure_Å": "C1 0.00 0.00 1.38; C2 1.12 -0.78 1.38; C3 1.13 -2.73 1.40; H4 1.10 -2.83 2.50; Mo(s) -1.33 0.97 0.11; Mo(s) -0.44 -1.70 0.08; Mo(s) 1.49 0.95 0.05; Mo(s) 2.50 -1.66 0.08; Mo(s) 0.55 -4.24 0.05"}}, "run_times": ["a search for a fragment's poses with the learned potential PET-MAD (68 atoms): 96 s on 16 vCPUs (AMD EPYC).", "a search for a step's saddles with the learned potential PET-MAD (68 atoms): 408 s on 16 vCPUs (AMD EPYC).", "rev-vdW-DF2 search for a saddle and its ends in our DFT code, with the learned potential PET-MAD choosing the steps (68 atoms): 256 s on 16 vCPUs (AMD EPYC).", "rev-vdW-DF2 relaxation of a slab in our DFT code (64 atoms): 29 s on 16 vCPUs (AMD EPYC).", "rev-vdW-DF2 single point on a slab in our DFT code, with a search for lower electronic states, 3 runs (64 to 68 atoms): 19 to 242 s each on 16 vCPUs (AMD EPYC).", "r²SCAN+rVV10 single point on a slab in our DFT code, with a search for lower electronic states, 2 runs (64 to 68 atoms): 123 to 142 s each on 16 vCPUs (AMD EPYC).", "optB88-vdW single point on a slab in our DFT code, with a search for lower electronic states, 2 runs (64 to 68 atoms): 37 to 53 s each on 16 vCPUs (AMD EPYC).", "RPBE single point on a slab in our DFT code, with a search for lower electronic states, 2 runs (64 to 68 atoms): 32 to 34 s each on 16 vCPUs (AMD EPYC).", "searches for saddles and their ends with a learned potential, and not DFT (68 atoms): 14 s on one shared H100.", "rev-vdW-DF2 force constants of an adsorbate by finite differences in our DFT code (68 atoms): 278 s on 16 vCPUs (AMD EPYC)."]}